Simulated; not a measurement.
{"material": "amorphous Hf₀.₈Zr₀.₂O₂ on GaN", "family": "amorphous insulators on GaN and silicon carbide", "design": {"channel": "GaN", "host": "Hf", "guest": "Zr", "share": 0.2, "nitrogen": 0}, "what": "one cell of amorphous Hf₀.₈Zr₀.₂O₂", "formula": "Hf28Zr7O70", "method": "Quenched from the melt with the learned potential PET-MAD, which also gave the vibrations, and relaxed with its cell in r²SCAN (our DFT code). The gap with vibrations is from one snapshot, so its difference from the gap at rest is noisy. A gap is at Γ. It passes over one filled level for every 20 anions, and up to as many empty ones that are spread over fewer than ten atoms. The optical permittivity is from r²SCAN in VASP.", "check_against_measurements": {"summary": "Barriers for holes were compared with 18 photoemission values from three groups, mostly of simple oxides on GaN. A change of insulator within one group's values was 0.63 eV off, against 1.03 eV for predicting no change, but among the metal oxides alone it was hardly better than predicting no change. Barriers for electrons failed the same check (1.6 eV off, no better than no change), and oxynitrides, the interface's own dipole and the other properties are unchecked.", "properties": {"barrier for holes": {"bar": "missed, with an error in a change of 0.63 eV, where 0.5 was allowed and predicting no change gives 1.03", "least_change_taken_as_resolved": "0.65 eV"}}, "failed": {"barrier for electrons": "an error in a change of 1.63 eV, against a bar of 0.50 and 1.60 for predicting no change"}}, "caveats": ["The hybrid's gaps of these glasses can miss those of real films by about 2 eV either way. Silica's is 9.9 eV against a measured 8.9 (Afanas'ev and Stesmans, 2000), and MgO's barriers on GaN are 2.3 eV for holes and 0.1 for electrons, against a measured 1.2 and 2.8 (Supardan and colleagues, 2019)."], "caution": "Some of these results are doubtful; see the notes after them.", "quench_ps": 13.8, "partly_crystallised": false, "density_g_cm3": 8.29, "optical_permittivity_zz": 4.194, "gap_ev": {"r2scan": 4.498, "hse06": 5.601, "dielectric_dependent_pbe0": 6.257, "dielectric_dependent_pbe0_with_vibrations": 5.984}, "cations": {"Hf": {"anions_around": 6.536, "median_bond_angstrom": 2.111}, "Zr": {"anions_around": 6.571, "median_bond_angstrom": 2.094}}, "largest_force_left_ev_angstrom": 0.03, "structure_from_learned_potential": {"lattice_angstrom": [[11.04, 0.0, 0.0], [0.0, 11.04, 0.0], [0.0, 0.0, 11.04]], "sites_fractional": [["Hf", 0.9621, 0.822, 0.7766], ["O", 0.4869, 0.8871, 0.2857], ["Hf", 0.12, 0.5763, 0.8064], ["Zr", 0.1354, 0.4282, 0.1742], ["Hf", 0.6578, 0.6359, 0.8963], ["O", 0.2455, 0.198, 0.2922], ["O", 0.9573, 0.2312, 0.9123], ["Hf", 0.3873, 0.8854, 0.4406], ["Zr", 0.1706, 0.0514, 0.2161], ["O", 0.4147, 0.4885, 0.618], ["Hf", 0.6569, 0.952, 0.3615], ["O", 0.6848, 0.771, 0.2943], ["O", 0.9903, 0.6649, 0.6746], ["O", 0.7847, 0.2756, 0.2347], ["O", 0.9083, 0.7864, 0.1489], ["O", 0.3009, 0.8281, 0.6028], ["O", 0.1201, 0.2731, 0.0711], ["Hf", 0.1788, 0.7614, 0.242], ["O", 0.1856, 0.5909, 0.6224], ["O", 0.5538, 0.3479, 0.7697], ["O", 0.4238, 0.144, 0.755], ["Hf", 0.8103, 0.5918, 0.6553], ["O", 0.2664, 0.7056, 0.4073], ["Hf", 0.7373, 0.4668, 0.1906], ["Hf", 0.6854, 0.8583, 0.6438], ["O", 0.542, 0.0957, 0.9942], ["Zr", 0.5834, 0.9291, 0.9212], ["O", 0.3108, 0.6202, 0.8244], ["O", 0.3482, 0.6976, 0.1923], ["O", 0.1939, 0.1286, 0.8678], ["O", 0.7549, 0.5191, 0.808], ["O", 0.316, 0.4534, 0.1677], ["O", 0.0637, 0.0686, 0.4208], ["O", 0.6384, 0.6253, 0.6107], ["Hf", 0.5357, 0.7317, 0.1991], ["O", 0.2363, 0.3926, 0.7507], ["O", 0.1944, 0.4667, 0.3744], ["Hf", 0.5622, 0.5028, 0.5031], ["Hf", 0.9336, 0.248, 0.1053], ["O", 0.6203, 0.1437, 0.3362], ["O", 0.801, 0.4238, 0.5729], ["O", 0.142, 0.8766, 0.1055], ["Hf", 0.1753, 0.9536, 0.9419], ["Hf", 0.9365, 0.622, 0.0715], ["O", 0.7407, 0.0096, 0.5224], ["Hf", 0.4728, 0.4084, 0.0811], ["O", 0.5536, 0.5415, 0.1847], ["O", 0.4705, 0.2518, 0.1916], ["Hf", 0.2449, 0.4263, 0.5593], ["O", 0.2385, 0.921, 0.3226], ["O", 0.9183, 0.4344, 0.0949], ["O", 0.3656, 0.9279, 0.8905], ["O", 0.0956, 0.6105, 0.1706], ["Zr", 0.8494, 0.9568, 0.1247], ["Hf", 0.3511, 0.5552, 0.3211], ["O", 0.779, 0.747, 0.7767], ["O", 0.2734, 0.2547, 0.5063], ["O", 0.5747, 0.7761, 0.0278], ["O", 0.7645, 0.2127, 0.7447], ["O", 0.9939, 0.9633, 0.9046], ["Hf", 0.9296, 0.0291, 0.5476], ["O", 0.5421, 0.7806, 0.7888], ["O", 0.3646, 0.3269, 0.9475], ["O", 0.7638, 0.9356, 0.9485], ["Hf", 0.4105, 0.22, 0.3783], ["Hf", 0.733, 0.2715, 0.4197], ["O", 0.9907, 0.6779, 0.9087], ["O", 0.024, 0.3123, 0.2729], ["O", 0.582, 0.2732, 0.5287], ["O", 0.6779, 0.4368, 0.3662], ["O", 0.8904, 0.2138, 0.488], ["Hf", 0.8533, 0.0874, 0.8489], ["O", 0.068, 0.3546, 0.5615], ["Hf", 0.1003, 0.2417, 0.421], ["Hf", 0.1338, 0.7438, 0.5427], ["O", 0.677, 0.9922, 0.1736], ["Hf", 0.8603, 0.7475, 0.3463], ["O", 0.6224, 0.003, 0.7534], ["Hf", 0.5854, 0.1927, 0.6946], ["O", 0.9925, 0.0742, 0.1587], ["O", 0.1642, 0.81, 0.8172], ["O", 0.8561, 0.5842, 0.2667], ["Hf", 0.3525, 0.7866, 0.7719], ["O", 0.7976, 0.139, 0.0361], ["O", 0.4135, 0.0583, 0.4554], ["Zr", 0.1236, 0.3072, 0.887], ["O", 0.6459, 0.349, 0.0683], ["O", 0.8466, 0.9517, 0.7114], ["O", 0.4255, 0.4067, 0.4014], ["O", 0.5116, 0.5308, 0.9362], ["O", 0.4984, 0.6334, 0.3972], ["O", 0.1388, 0.4791, 0.9665], ["O", 0.0407, 0.8872, 0.6112], ["Hf", 0.9163, 0.3112, 0.6644], ["O", 0.0052, 0.4271, 0.7762], ["O", 0.9789, 0.1365, 0.6898], ["Hf", 0.6355, 0.174, 0.1446], ["O", 0.2757, 0.0596, 0.0705], ["O", 0.8455, 0.9369, 0.3249], ["O", 0.5591, 0.8655, 0.5114], ["Zr", 0.411, 0.4491, 0.7997], ["O", 0.0443, 0.7531, 0.3806], ["O", 0.7517, 0.6025, 0.0481], ["Zr", 0.3738, 0.1436, 0.9224], ["O", 0.8136, 0.7556, 0.5256]]}, "structure_after_r2scan": {"lattice_angstrom": [[11.194, -0.12, 0.082], [-0.12, 11.065, 0.103], [0.082, 0.103, 10.929]], "sites_fractional": [["Hf", 0.9624, 0.8234, 0.7754], ["O", 0.4892, 0.8826, 0.2883], ["Hf", 0.1177, 0.5801, 0.8098], ["Zr", 0.1409, 0.4306, 0.1647], ["Hf", 0.6623, 0.6361, 0.897], ["O", 0.2345, 0.2013, 0.2841], ["O", 0.9596, 0.2294, 0.9073], ["Hf", 0.387, 0.8882, 0.4416], ["Zr", 0.1592, 0.0456, 0.2245], ["O", 0.4084, 0.4858, 0.611], ["Hf", 0.6587, 0.9502, 0.3628], ["O", 0.6864, 0.7702, 0.2958], ["O", 0.989, 0.6682, 0.6735], ["O", 0.7861, 0.2768, 0.2319], ["O", 0.9053, 0.7889, 0.1476], ["O", 0.2989, 0.8275, 0.6037], ["O", 0.1176, 0.2743, 0.0685], ["Hf", 0.1841, 0.7558, 0.2436], ["O", 0.1796, 0.5878, 0.6235], ["O", 0.5536, 0.3583, 0.7655], ["O", 0.4313, 0.1423, 0.7635], ["Hf", 0.808, 0.5933, 0.6534], ["O", 0.2664, 0.6995, 0.4096], ["Hf", 0.7373, 0.4655, 0.189], ["Hf", 0.6836, 0.8644, 0.648], ["O", 0.5411, 0.0936, 0.9979], ["Zr", 0.5824, 0.9296, 0.9255], ["O", 0.3104, 0.6218, 0.8204], ["O", 0.3508, 0.695, 0.1934], ["O", 0.1973, 0.128, 0.8688], ["O", 0.7603, 0.5201, 0.8122], ["O", 0.32, 0.4535, 0.1656], ["O", 0.0613, 0.0722, 0.4113], ["O", 0.6356, 0.61, 0.6147], ["Hf", 0.539, 0.7282, 0.2043], ["O", 0.2419, 0.3842, 0.7506], ["O", 0.1974, 0.4607, 0.3737], ["Hf", 0.5613, 0.4939, 0.5021], ["Hf", 0.9323, 0.2514, 0.1021], ["O", 0.6281, 0.1395, 0.3373], ["O", 0.8152, 0.4289, 0.5741], ["O", 0.1375, 0.8756, 0.1122], ["Hf", 0.1727, 0.954, 0.9445], ["Hf", 0.9356, 0.6246, 0.0763], ["O", 0.7441, 0.0096, 0.5225], ["Hf", 0.4759, 0.4085, 0.0801], ["O", 0.557, 0.5396, 0.1828], ["O", 0.469, 0.2445, 0.188], ["Hf", 0.2381, 0.4235, 0.5648], ["O", 0.2368, 0.9165, 0.3278], ["O", 0.9139, 0.4368, 0.0878], ["O", 0.3619, 0.9276, 0.8973], ["O", 0.0965, 0.6105, 0.1678], ["Zr", 0.8477, 0.9579, 0.1233], ["Hf", 0.3527, 0.5506, 0.3225], ["O", 0.7756, 0.748, 0.7761], ["O", 0.2641, 0.2552, 0.5019], ["O", 0.5772, 0.7736, 0.0293], ["O", 0.7664, 0.217, 0.7493], ["O", 0.9938, 0.9625, 0.9035], ["Hf", 0.9298, 0.0302, 0.5454], ["O", 0.5396, 0.7892, 0.7871], ["O", 0.3697, 0.3263, 0.9476], ["O", 0.7625, 0.936, 0.9492], ["Hf", 0.3929, 0.2206, 0.3695], ["Hf", 0.7361, 0.2681, 0.4185], ["O", 0.9899, 0.6779, 0.9091], ["O", 0.0214, 0.3209, 0.2672], ["O", 0.5926, 0.2766, 0.5346], ["O", 0.6815, 0.4336, 0.3671], ["O", 0.893, 0.2149, 0.485], ["Hf", 0.8524, 0.0859, 0.847], ["O", 0.0657, 0.3543, 0.5621], ["Hf", 0.0932, 0.2492, 0.4157], ["Hf", 0.1325, 0.7433, 0.5429], ["O", 0.6768, 0.9902, 0.1735], ["Hf", 0.8605, 0.7484, 0.3459], ["O", 0.6311, 0.009, 0.7589], ["Hf", 0.5895, 0.2012, 0.7029], ["O", 0.9886, 0.0763, 0.1567], ["O", 0.1638, 0.8109, 0.8186], ["O", 0.8549, 0.5856, 0.2648], ["Hf", 0.3511, 0.7913, 0.7744], ["O", 0.7965, 0.1411, 0.035], ["O", 0.4095, 0.0611, 0.4492], ["Zr", 0.1268, 0.3031, 0.885], ["O", 0.6451, 0.3483, 0.0684], ["O", 0.8484, 0.9508, 0.7106], ["O", 0.4316, 0.3996, 0.3934], ["O", 0.5123, 0.5323, 0.9329], ["O", 0.5006, 0.6275, 0.3953], ["O", 0.1454, 0.4786, 0.9652], ["O", 0.041, 0.8893, 0.6078], ["Hf", 0.918, 0.3152, 0.6696], ["O", 0.013, 0.4274, 0.7783], ["O", 0.9756, 0.1376, 0.6873], ["Hf", 0.6358, 0.1722, 0.1452], ["O", 0.2675, 0.0607, 0.0756], ["O", 0.8458, 0.9361, 0.325], ["O", 0.5569, 0.8715, 0.5163], ["Zr", 0.4104, 0.4535, 0.7975], ["O", 0.0437, 0.7477, 0.3808], ["O", 0.7531, 0.6051, 0.0478], ["Zr", 0.3741, 0.1427, 0.932], ["O", 0.8081, 0.7563, 0.5258]]}, "notes_on_the_results": {"known_limit": "Against 12 measured cases on GaN and SiC, ten of this method's conduction edges were within about 0.8 eV, as often high as low. MgO's was about 3 eV too low, and that of an oxide of Al and Ti 1.5 eV too high. So a change in the barrier for electrons between insulators was no better than predicting none. "}, "run_times": ["r²SCAN and HSE06 on the channel's crystal in our DFT code (4 atoms): 11 s on 16 vCPUs (Intel Xeon).", "melt, quench and vibrations of the glass with PET-MAD, 6 runs (105 atoms): 1,433 to 2,146 s each on 4 vCPUs (AMD EPYC).", "r²SCAN relaxation of the glass in our DFT code, 6 runs (105 atoms): 159 to 619 s each on 16 vCPUs (AMD EPYC, Intel Xeon).", "levels of the glass in our DFT code, once with HSE06 and twice with dielectric-dependent PBE0, 6 runs (105 atoms): 418 to 557 s each on 16 vCPUs (AMD EPYC).", "melt and quench of the insulator on the channel with PET-MAD, 10 runs (282 atoms): 700 to 2,130 s each on 16 vCPUs (AMD EPYC, Intel Xeon).", "r²SCAN relaxation of the stack in our DFT code, 10 runs (372 atoms): 416 to 819 s each on 16 vCPUs (AMD EPYC, Intel Xeon)."]}